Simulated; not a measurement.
{"formula": "KMgF3", "space_group": "Pm-3m", "property": "a first look at the mean thermal expansion and, from orthorhombic up, each axis's", "method": {"name": "quasi-harmonic phonons in a learned potential, starting from the crystal as relaxed in r²SCAN", "program": "the learned potential PET-OMAD", "settings": {"potential": "PET-OMAD"}, "run_in": "PET-OMAD", "by_quantity": ["bulk modulus: PET-OMAD, Reuss's bound at 300 K, on a structure that the potential relaxed and DFT didn't", "Grüneisen parameter, linear thermal expansion: PET-OMAD, quasi-harmonic to first order, on a structure that the potential relaxed and DFT didn't, at 300 K", "heat capacity: PET-OMAD, quasi-harmonic to first order, at constant pressure, on a structure that the potential relaxed and DFT didn't, at 300 K"], "in_general": "The potential, not DFT, relaxes the crystal, whose phonons are calculated with it pulled and pushed. Grüneisen's relation gives the expansion, at the volume of 0 K. A potential's phonons can change erratically with strain. Which axis expands most is often wrong. The potential gives the forces and stresses. Our own scripts relax the crystal and take its compliance and force constants by finite differences, phonopy interpolates those, and the scripts sum over the modes.", "caveats": ["This first-order formula was chosen here over the full quasi-harmonic one because it matched measured expansions better, and this crystal may have been among those compared."]}, "values": {"mean_linear_thermal_expansion_at_300_K_by_a_learned_potential_in_10⁻⁶/K": 19.4, "mean_linear_thermal_expansion_from_300_to_1000_K_by_a_learned_potential_in_10⁻⁶/K": null, "mean_Grüneisen_parameter_at_300_K_by_a_learned_potential": 1.43, "thermal_pressure_coefficient_at_300_K_by_a_learned_potential_in_MPa/K": 4.02, "Reuss_bulk_modulus_at_300_K_by_a_learned_potential_in_GPa": "66.2 (and 72.5 at 0 K without vibrations)", "heat_capacity_at_constant_pressure_at_300_K_by_a_learned_potential_in_J/(K·mol_of_atoms)": 22.3, "thermal_expansion_along_a_at_300_K_by_a_learned_potential_in_10⁻⁶/K": 19.4, "thermal_expansion_along_b_at_300_K_by_a_learned_potential_in_10⁻⁶/K": 19.4, "thermal_expansion_along_c_at_300_K_by_a_learned_potential_in_10⁻⁶/K": 19.4}, "structure": {"cell": {"a": 3.981}, "sites": [["K", "1a", 0, 0, 0], ["Mg", "1b", 0.5, 0.5, 0.5], ["F", "3c", 0, 0.5, 0.5]], "relaxed_in": "r²SCAN", "starting_structure": "a measured one from the Crystallography Open Database"}, "notes_on_the_results": {"notes": ["Thermal expansion, quasi-harmonic to first order, in the learned potential PET-OMAD, which learned PBEsol. The potential itself relaxed the crystal, to 12.72 Å³ per atom, and every value here is for that structure, which DFT didn't relax. The phonons are on a dense mesh, with the crystal pulled and pushed a little. It leaves out electrons, spins, defects, melting and other changes of phase, and any anharmonicity beyond the modes' shift with strain.", "At 300 K the mean linear coefficient is 19.4 × 10⁻⁶/K. The mean coefficient is 10.2 at 100 K, 16.6 at 200 K, 20.6 at 400 K, 21.2 at 500 K and 21.8 at 700 K. By 1000 K its mean length has changed by over 1.7%, beyond which this first-order theory isn't trusted. At face value, and if the crystal stays solid, it gives an average of 21.4 from 300 to 1000 K, which isn't counted as a result. The modes and the stiffness are kept as at 0 K, so a real crystal's coefficient usually rises further when hot.", "At 300 K the coefficient is the mean Grüneisen parameter, 1.43, times the heat capacity, 2.80 J/(K cm³), over three times the bulk modulus, 69.2 GPa by Reuss's bound, all at the volume that zero-point motion gives at 0 K. The first two multiply to the thermal pressure coefficient, by which the pressure rises at fixed volume: 4.02 MPa/K.", "The lowest third of the modes, at 120 cm⁻¹ on average and with 55% of their kinetic energy on K, have a Grüneisen parameter of 1.70, and add 8.5 × 10⁻⁶/K to the mean coefficient. For the middle third (217 cm⁻¹, 82% on F) those are 0.98 and 4.6, and for the highest (410 cm⁻¹, 59% on F) 1.64 and 6.2.", "Zero-point motion changes the static crystal's volume by +1.23%, and warming to 300 K by a further +1.10%. That takes the bulk modulus from the static crystal's 72.5 GPa to 66.2. The heat capacity at 300 K is 21.7 J/(K·mol of atoms) at constant volume, and 22.3 at constant pressure."]}, "run_times": {"this_calculation": ["The learned potential PET-OMAD, relaxation (5 atoms): 7 s on 4 vCPUs (Intel Xeon).", "The learned potential PET-OMAD, relaxation, and quasi-harmonic phonons in supercells (5-atom unit cell): 31 s on 4 vCPUs (Intel Xeon).", "Together these used 2.5 vCPU-minutes."]}}